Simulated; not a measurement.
{"formula": "Pb2HgO2IBr", "space_group": "Cm", "property": "orbital make-up of the electronic states", "method": {"name": "r²SCAN+rVV10, with Löwdin's projections of the states", "program": "our DFT code", "known_error": "In our tests on 61 crystals, our DFT code and VASP agreed within 0.05 eV on a centre and 1 point on a share nine times in ten, but another choice of orbitals often changes a share by 10 to 60% of itself, and typically moves a centre by 0.1 eV, or by 0.3 for an early metal's d and 0.7 for a metal's p."}, "notes": ["Our DFT code projects the states on free atoms' orbitals, made orthogonal by Löwdin's method, and our own script averages over energy, so counts and shares are approximate.", "A shell's centre is the mean energy of the middle 80% of its filled states, over all its element's atoms, and its marks are the means around their 10% and 90% points. Its count includes its share of the bonds, so a formally empty shell has one too.", "What a shell has below the lowest energy that is counted, as in the 2s bands of N, O and F, is left out, so its count can be short.", "Energies are from the valence-band top, and states are counted down to −12 eV, or −17 for Pb 6s and Hg 5d. A shell may have gaps between its marks, so its centre is a mean and needn't be a level. Weight in a distant band can pull a mark far out, and the centre too.", "The shares of the highest filled and the lowest empty state are means over any states that are degenerate with them. Those within 0.3 eV can differ, since a flatter band nearby can outweigh that state.", "The rest of the states lies in shells that aren't named, such as most elements' outer s, or in no orbital, as between the atoms. Most metals' empty p shells aren't projected on, so their neighbours' counts and shares take in part of that weight.", "These states are calculated without spin–orbit coupling, which would split Br 4p, Hg 5d, I 5p and Pb 6p.", "The remaining notes are on the crystal's structure and ground state.", "The gap in r²SCAN+rVV10 is typically 20 to 30% too narrow, by our tests.", "With spin–orbit coupling a gap in r²SCAN+rVV10 is usually too narrow, so it needn't be nearer the real one than the gap without."], "values": {"filled_shells": {"Pb 6s": {"electrons_per_atom": 1.9, "centre_eV": -6.28, "lower_mark_eV": -7.9, "upper_mark_eV": -0.9}, "Pb 6p": {"electrons_per_atom": 1.1, "centre_eV": -2.91, "lower_mark_eV": -5.8, "upper_mark_eV": -1.2}, "Hg 5d": {"electrons_per_atom": 9.8, "centre_eV": -6.13, "lower_mark_eV": -7.1, "upper_mark_eV": -4.3}, "O 2p": {"electrons_per_atom": 5.0, "centre_eV": -3.01, "lower_mark_eV": -7.0, "upper_mark_eV": -1.0}, "I 5p": {"electrons_per_atom": 5.4, "centre_eV": -1.49, "lower_mark_eV": -3.8, "upper_mark_eV": -0.4}, "Br 4p": {"electrons_per_atom": 5.5, "centre_eV": -1.85, "lower_mark_eV": -3.8, "upper_mark_eV": -0.8}}, "shares_within_0.3_eV_of_the_valence_band_top_percent": {"I 5p": 41, "O 2p": 25, "Pb 6s": 13, "Br 4p": 12, "Hg 5d": 5, "Pb 6p": 2, "the rest": 2}, "shares_within_0.3_eV_of_the_conduction_band_bottom_percent": {"Pb 6p": 42, "O 2p": 12, "Hg 5d": 4, "I 5p": 3, "Br 4p": 3, "Pb 6s": 1, "the rest": 35}, "shares_of_the_highest_filled_state_percent": {"O 2p": 39, "I 5p": 25, "Pb 6s": 20, "Br 4p": 8, "Hg 5d": 4, "Pb 6p": 2, "the rest": 2}, "shares_of_the_lowest_empty_state_percent": {"Pb 6p": 44, "O 2p": 12, "Hg 5d": 4, "I 5p": 2, "Br 4p": 2, "the rest": 36}}, "structure": {"cell": {"a": 11.994, "b": 4.037, "c": 8.464, "beta": 123.58}, "sites": [["Pb", "2a", 0, 0, 0], ["Pb", "2a", 0.3702, 0, 0.5529], ["Hg", "2a", 0.1838, 0, 0.7707], ["O", "2a", 0.3759, 0, 0.8332], ["O", "2a", 0.9949, 0, 0.7178], ["I", "2a", 0.7685, 0, 0.1297], ["Br", "2a", 0.6233, 0, 0.4469]], "relaxed_in": "r²SCAN+rVV10", "starting_structure": "a calculated one from the Open Quantum Materials Database"}, "ground_state": {"method": "r²SCAN+rVV10", "program": "our DFT code", "energy_above_hull_meV_per_atom": 4, "magnetic_order": "none"}, "run_times": {"this_property": ["Our DFT code, r²SCAN+rVV10 single point with density of states (7 atoms, 7×7×7 k-mesh, 15×15×15 k-mesh for the density of states): 69 s on 16 vCPUs (AMD EPYC)."]}}